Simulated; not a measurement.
{"formula": "TlCuPdCl6", "space_group": "C2", "property": "refractive index and optical absorption", "method": {"name": "r²SCAN+rVV10 by independent particles, moved to HSE06's gap, without excitons, local fields, phonons or spin–orbit coupling", "program": "dft", "known_error": "We have no test on magnets, and in our tests on 54 other crystals with direct gaps over 1.2 eV, it missed the refractive index measured below the gap by 3% on average."}, "notes": ["Spin–orbit coupling, which is left out, may change the gap and this spectrum.", "The onsets share the error of HSE06's gap. In our tests on 44 magnetic insulators of 3d metals, HSE06 missed the measured gap, mostly an edge of absorption, by 0.7 eV on average, and was usually too wide.", "The remaining notes are on the crystal's structure and ground state.", "r²SCAN binds monovalent Cu in halides too weakly against divalent Cu and the metal, by 0.3 to 0.5 eV for each Cu atom in our tests against measurement. So it makes the real CuCl, CuBr and CuI unstable, and halides with less Cu too stable.", "Without a U, the gap in r²SCAN+rVV10 of a compound with moments on an open d shell can be several times too narrow.", "r²SCAN+rVV10 can choose the wrong magnetic order, or give one to a crystal that really has none."], "caution": "Some of these results are doubtful; see the notes after them.", "structure": {"cell": {"a": 6.598, "b": 10.388, "c": 6.855, "beta": 93.9}, "sites": [["Tl", "2a", 0, 0, 0], ["Cu", "2b", 0, 0.6801, 0.5], ["Pd", "2b", 0, 0.3447, 0.5], ["Cl", "4c", 0.124, 0.5141, 0.702], ["Cl", "4c", 0.1565, 0.1931, 0.7095], ["Cl", "4c", 0.1741, 0.8277, 0.69]], "relaxed_in": "r²SCAN+rVV10", "starting_structure": "a calculated one from the Alexandria database"}, "values": {"refractive_index_at_long_wavelengths": 2.32, "electronic_permittivity": 5.37, "refractive_index_at_589_nm": 2.79, "refractive_index_at_589_nm_by_polarisation": {"at 43° from a": 2.56, "along b": 2.72, "at 39° from c": 3.09}, "birefringence_at_long_wavelengths": 0.182, "birefringence_at_589_nm": 0.522, "abbe_number": null, "onset_of_direct_absorption_at_1_per_μm_eV": 1.58, "onset_above_band_gap_eV": 0.01, "onset_of_direct_absorption_at_10_per_μm_eV": 1.85, "direct_absorption_at_589_nm_per_μm": 14, "efficiency_of_an_ideal_solar_cell_0.5_μm_thick_by_direct_absorption_percent": 30.3}, "ground_state": {"method": "r²SCAN+rVV10", "program": "dft", "energy_above_hull_meV_per_atom": 81, "magnetic_order": "antiferromagnetic"}, "notes_on_the_results": {"notes": ["Every transition is moved up by 1.15 eV, which makes the least direct gap 1.57 eV, as in HSE06. That is also its band gap.", "The transition across r²SCAN+rVV10's least direct gap is weak: its Kane energy 2|p|²/m is 0.08 eV, as a mean over polarisations. No transition at that point up to 3.0 eV higher has a mean Kane energy of 1 eV.", "Some polarisation reaches 1 per μm at 1.57 eV, and at 1.72 eV all of them do, a spread of 0.15 eV. The first polarisation lies at 31° from c and the last along b, 90° apart.", "Up to 9 eV, the mean ε₂, smoothed by 0.1 eV, has 5 peaks, of which the lowest in energy and the most prominent are 4.2 at 2.4 eV, 3.4 at 3.2 eV, 4.1 at 4.6 eV and 2.5 at 7.7 eV.", "Light of 589 nm lies above the direct gap, so the index there is the real part of a complex one, which we haven't tested and which can change fast with the wavelength. The mean index doesn't rise from 656 nm to 486, where it is 2.65 and 2.24, so it has no Abbe number.", "Sunlight (AM1.5G) offers 26.6 mA/cm² above the band gap of 1.57 eV, of which a film 500 nm thick on a mirror, with no reflection at its front, absorbs 25.9. With only the radiative loss of a perfect absorber with that gap, a film's efficiency would be 30.3%. That is as uncertain as the absorption near the edge.", "The shift exceeds the gap that it corrects, so the strength of the absorption near the edge is uncertain. Where that absorption is strong, the index is uncertain too, even at long wavelengths. In a magnet one shift for all transitions is crude, and those within an ion's own shell, which colour many such crystals, are missing. With Tl, spin–orbit coupling could lower the edge by anything from almost nothing to about 1.2 eV, and no value from this spectrum is corrected for that. If p, d or f levels of Tl form a band edge, spin–orbit coupling mixes them, which can brighten a weak or forbidden transition, though not one that parity forbids, and can shrink the spread between polarisations.", "The remaining notes are on the crystal's structure and ground state.", "The crystal's relaxation began in space group P312 with 9 atoms in the primitive cell, and didn't keep that symmetry.", "Against the structure on which the magnetic orders were first compared, the lowest one's relaxation strains the crystal by up to 7.6% and shifts atoms by up to 0.16 Å."]}, "run_times": {"this_property": ["HSE06 single point with band energies (18 atoms, 18 k-points, bands at 7 k-points, spin-polarised): 1.7 min on 16 vCPUs (Intel Xeon).", "r²SCAN+rVV10 single point with independent-particle optics (18 atoms, 256 k-points, 187 bands, k·p interpolation between the k-points, spin-polarised): 7.0 min on 16 vCPUs (Intel Xeon).", "r²SCAN+rVV10 single point with independent-particle optics (18 atoms, 256 k-points, 1 k-point for the optics, 33 empty bands, spin-polarised): 13 min on 16 vCPUs (Intel Xeon).", "Together these used 5.9 vCPU-hours."]}}